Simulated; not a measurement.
{"material": "amorphous Fe₇₈B₁₃Cr₉", "nominal_atomic_percent": {"B": 13.0, "Cr": 9.0, "Fe": 78.0}, "how_its_cells_were_made": "The learned potential PET-OMat-S 1.0 cooled 4 melts of about 100 atoms (starting temperature 2500 to 2700 K) at 68 to 74 K/ps, with its pressure corrected to DFT's, to 45% of their starting temperature, and then to 300 K in a few ps. VASP, in r²SCAN at one k-point, with collinear spin from a ferromagnetic start, then relaxed each glass's atoms and volume at 0 K. So fast a quench leaves more disorder than a real glass has, and the composition may really crystallise or unmix.", "cell": "Number 4 of 4. One cell's values scatter about the glass's.", "atoms_in_the_cell": {"B": 14, "Cr": 9, "Fe": 80}, "structure": {"method": "A learned potential's quench, relaxed in r²SCAN by VASP.", "cubic_cell_side_angstrom": 10.478, "positions_angstrom": {"B": [[7.62, 2.27, 2.54], [0.46, 9.39, 5.2], [7.15, 9.47, 1.82], [10.11, 5.64, 6.53], [0.82, 8.91, 1.26], [9.48, 0.89, 8.6], [2.39, 0.57, 9.78], [5.06, 3.63, 7.39], [4.78, 9.4, 2.12], [4.13, 6.45, 1.92], [4.25, 6.09, 9.76], [4.03, 3.97, 4.25], [10.27, 3.12, 3.51], [6.67, 0.54, 9.25]], "Cr": [[8.37, 7.29, 8.25], [3.71, 0.41, 1.05], [9.28, 9.74, 1.16], [0.82, 3.83, 7.02], [4.36, 10.33, 9.07], [10.32, 3.65, 9.56], [4.14, 8.0, 0.49], [3.05, 4.13, 6.32], [9.65, 2.16, 6.87]], "Fe": [[2.24, 6.66, 9.66], [10.35, 7.69, 10.27], [3.93, 2.89, 2.33], [10.04, 7.33, 2.08], [6.49, 3.51, 1.31], [9.01, 10.19, 5.15], [6.14, 9.43, 7.73], [2.26, 9.0, 10.2], [7.91, 7.76, 0.51], [9.16, 6.49, 4.36], [7.92, 5.9, 2.08], [5.57, 4.73, 5.6], [0.16, 9.84, 3.19], [9.63, 4.09, 5.21], [10.47, 10.21, 7.06], [6.45, 6.79, 4.36], [7.87, 0.61, 7.27], [6.6, 4.94, 8.21], [3.97, 7.85, 3.43], [6.34, 0.57, 5.44], [3.79, 8.01, 8.0], [1.17, 0.54, 1.03], [4.26, 0.38, 3.81], [5.84, 5.72, 0.54], [7.65, 1.08, 0.74], [2.22, 8.29, 6.08], [7.81, 2.55, 9.2], [10.11, 7.71, 6.17], [3.8, 6.42, 5.42], [1.04, 1.76, 8.68], [0.91, 8.19, 8.19], [5.97, 9.63, 0.21], [7.18, 3.12, 6.38], [5.77, 1.69, 7.81], [3.45, 2.19, 8.22], [1.16, 3.3, 1.73], [6.03, 7.62, 1.99], [9.77, 1.62, 0.01], [9.01, 3.57, 1.42], [4.11, 0.17, 6.54], [2.53, 9.44, 2.39], [8.29, 9.66, 9.34], [3.3, 4.87, 0.85], [7.96, 0.3, 3.18], [8.27, 5.31, 10.16], [9.82, 1.49, 2.41], [4.52, 2.38, 5.72], [5.34, 1.77, 10.36], [8.86, 4.4, 7.75], [5.3, 5.13, 3.0], [2.75, 2.48, 0.12], [4.82, 3.89, 9.59], [1.99, 7.13, 1.61], [1.8, 3.4, 4.34], [8.25, 8.33, 3.21], [0.22, 1.42, 4.8], [1.13, 7.74, 3.91], [7.64, 4.41, 3.89], [6.16, 9.31, 3.75], [0.02, 5.91, 8.64], [0.06, 5.1, 2.99], [2.74, 5.34, 3.17], [7.86, 5.75, 6.15], [2.24, 10.2, 7.88], [1.93, 6.21, 7.25], [5.98, 7.49, 9.38], [1.99, 1.61, 6.31], [4.26, 5.59, 7.82], [5.93, 6.97, 6.9], [5.94, 2.68, 3.88], [0.26, 10.06, 9.56], [2.26, 10.21, 4.79], [7.55, 8.49, 5.87], [1.17, 5.69, 5.09], [2.03, 1.4, 3.02], [5.84, 0.92, 2.17], [4.85, 8.65, 5.62], [2.26, 4.37, 9.05], [0.55, 5.38, 0.59], [8.42, 2.15, 4.52]]}}, "density": {"method": "The volume that VASP's r²SCAN gave after the learned potential's quench.", "known_error": "Against 31 measured amorphous metals it was 3% high on average, and its root-mean-square error in a change was 9%.", "g_per_cm3": 7.34}}